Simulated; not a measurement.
{"formula": "(C2H6OS)(CHBr3)", "space_group": "Cc", "property": "orbital make-up of the electronic states", "method": {"name": "r²SCAN+rVV10, with Löwdin's projections of the states", "program": "our DFT code", "known_error": "In our tests on 61 crystals, our DFT code and VASP agreed within 0.05 eV on a centre and 1 point on a share nine times in ten, but another choice of orbitals often changes a share by 10 to 60% of itself, and typically moves a centre by 0.1 eV, or by 0.3 for an early metal's d and 0.7 for a metal's p."}, "notes": ["Our DFT code projects the states on free atoms' orbitals, made orthogonal by Löwdin's method, and our own script averages over energy, so counts and shares are approximate.", "A shell's centre is the mean energy of the middle 80% of its filled states, over all its element's atoms, and its marks are the means around their 10% and 90% points. Its count includes its share of the bonds, so a formally empty shell has one too.", "What a shell has below the lowest energy that is counted, as in the 2s bands of N, O and F, is left out, so its count can be short.", "Energies are from the valence-band top, and states are counted down to −12 eV. A shell may have gaps between its marks, so its centre is a mean and needn't be a level. Weight in a distant band can pull a mark far out, and the centre too.", "The shares of the highest filled and the lowest empty state are means over any states that are degenerate with them. Those within 0.3 eV can differ, since a flatter band nearby can outweigh that state.", "The rest of the states lies in shells that aren't named, such as most elements' outer s, or in no orbital, as between the atoms.", "These states are calculated without spin–orbit coupling, which would split Br 4p.", "The remaining notes are on the crystal's structure and ground state.", "In a crystal of molecules, the gap in r²SCAN+rVV10 was typically 35 to 45% narrower than by G₀W₀ in our tests."], "structure": {"cell": {"a": 7.989, "b": 9.495, "c": 11.307, "beta": 94.44}, "sites": [["C", "4a", 0, 0.0252, 0], ["C", "4a", 0.0113, 0.3519, 0.7683], ["C", "4a", 0.374, 0.1077, 0.7364], ["H", "4a", 0.0359, 0.3653, 0.6754], ["H", "4a", 0.1068, 0.2865, 0.8147], ["H", "4a", 0.2499, 0.0609, 0.7411], ["H", "4a", 0.3728, 0.2184, 0.7612], ["H", "4a", 0.3876, 0.1944, 0.2761], ["H", "4a", 0.4127, 0.438, 0.428], ["H", "4a", 0.4174, 0.0956, 0.6479], ["O", "4a", 0.1891, 0.4178, 0.3251], ["S", "4a", 0.018, 0.4804, 0.3416], ["Br", "4a", 0.1085, 0.1423, 0.4436], ["Br", "4a", 0.1588, 0.1751, 0.0423], ["Br", "4a", 0.3676, 0.4819, 0.1321]], "relaxed_in": "r²SCAN+rVV10", "starting_structure": "a measured one from the Crystallography Open Database"}, "values": {"filled_shells": {"C 2p": {"electrons_per_atom": 3.1, "centre_eV": -5.2, "lower_mark_eV": -6.9, "upper_mark_eV": -2.8}, "H 1s": {"electrons_per_atom": 0.6, "centre_eV": -5.44, "lower_mark_eV": -9.4, "upper_mark_eV": -3.1}, "O 2p": {"electrons_per_atom": 4.8, "centre_eV": -2.64, "lower_mark_eV": -6.2, "upper_mark_eV": -0.1}, "S 3p": {"electrons_per_atom": 2.7, "centre_eV": -4.35, "lower_mark_eV": -6.3, "upper_mark_eV": -0.2}, "Br 4p": {"electrons_per_atom": 5.0, "centre_eV": -2.33, "lower_mark_eV": -5.6, "upper_mark_eV": -1.1}}, "shares_within_0.3_eV_of_the_valence_band_top_percent": {"O 2p": 48, "S 3p": 22, "C 2p": 10, "Br 4p": 6, "H 1s": 4, "the rest": 11}, "shares_within_0.3_eV_of_the_conduction_band_bottom_percent": {"Br 4p": 49, "C 2p": 12, "S 3p": 2, "H 1s": 2, "O 2p": 1, "the rest": 35}, "shares_of_the_highest_filled_state_percent": {"O 2p": 47, "S 3p": 21, "C 2p": 11, "Br 4p": 9, "H 1s": 2, "the rest": 10}, "shares_of_the_lowest_empty_state_percent": {"Br 4p": 48, "C 2p": 11, "S 3p": 3, "H 1s": 2, "the rest": 36}}, "ground_state": {"method": "r²SCAN+rVV10", "program": "our DFT code", "energy_above_hull_meV_per_atom": 209, "magnetic_order": "none"}, "notes_on_the_results": {"notes": ["The remaining notes are on the crystal's structure and ground state.", "Its volume ends 8% smaller and its cell's c ends 6% shorter than in the measured structure from which it began. The calculation leaves out thermal and zero-point expansion."]}, "run_times": {"this_property": ["Our DFT code, r²SCAN+rVV10 single point with density of states (30 atoms, 48 k-points, 405-point k-mesh for the density of states): 63 s on 16 vCPUs (AMD EPYC)."]}}